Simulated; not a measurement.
{"formula": "MgFeO3", "space_group": "Pnma", "property": "orbital make-up of the electronic states", "method": {"name": "r²SCAN+U (U = 2.5 eV on Fe), with Löwdin's projections of the states", "program": "our DFT code", "known_error": "In our tests on eleven compounds of Cr to Ni, VASP's U, which acts on other orbitals than our DFT code's, gave the d states 1 to 9 points more of the valence edge, in one made the lowest empty state another band's, and moved the d states' centre up by up to 0.4 eV and the anion's p down by up to 0.6 in the five where those were compared, while another choice of orbitals often changes a share by 10 to 60% of itself."}, "notes": ["Our DFT code projects the states on free atoms' orbitals, made orthogonal by Löwdin's method, and our own script averages over energy, so counts and shares are approximate.", "A shell's centre is the mean energy of the middle 80% of its filled states, over all its element's atoms, and its marks are the means around their 10% and 90% points. Its count includes its share of the bonds, so a formally empty shell has one too.", "What a shell has below the lowest energy that is counted, as in the 2s bands of N, O and F, is left out, so its count can be short.", "Energies are from the Fermi level, and states are counted down to −12 eV. A shell may have gaps between its marks, so its centre is a mean and needn't be a level. Weight in a distant band can pull a mark far out, and the centre too.", "The U lowers the filled states of the shell that it acts on and raises the empty ones, so these figures depend on its size.", "Densities of states are of both spins, and are converged to about 5%, except beside narrow peaks and in dips. Those at the Fermi level are averaged over about 0.1 eV, so beside a steep edge they take in its tail.", "The rest of the states lies in shells that aren't named, such as most elements' outer s, or in no orbital, as between the atoms. Most metals' empty p shells aren't projected on, so their neighbours' counts and shares take in part of that weight.", "The remaining notes are on the crystal's structure and ground state.", "r²SCAN+U can choose the wrong magnetic order, or give one to a crystal that really has none."], "caution": "The crystal's structure or ground state is in some doubt; see the notes after the results.", "structure": {"cell": {"a": 5.208, "b": 7.312, "c": 4.979}, "sites": [["Mg", "4c", 0.0653, 0.25, 0.4817], ["Fe", "4a", 0, 0, 0], ["O", "4c", 0.4463, 0.25, 0.6266], ["O", "8d", 0.1938, 0.5661, 0.6901]], "relaxed_in": "r²SCAN+U (U = 2.5 eV on Fe)", "starting_structure": "a calculated one from the Open Quantum Materials Database"}, "values": {"filled_shells": {"Fe 3d": {"electrons_per_atom": 5.6, "centre_eV": -6.26, "lower_mark_eV": -7.8, "upper_mark_eV": -2.6}, "O 2p": {"electrons_per_atom": 5.1, "centre_eV": -3.19, "lower_mark_eV": -6.1, "upper_mark_eV": -1.2}}, "states_at_the_fermi_level_per_eV_per_atom": 0.13, "mean_states_per_eV_per_atom_in_ranges_from_the_fermi_level": {"−1.5 to 0 eV": 0.42, "−0.3 to 0 eV": 0.14, "0 to 0.3 eV": 0.14, "0 to 1.5 eV": 0.19}, "shares_at_the_fermi_level_percent": {"O 2p": 73, "Fe 3d": 22, "the rest": 4}, "states_at_the_fermi_level_per_eV_per_atom_of_its_element": {"Fe 3d": 0.14, "O 2p": 0.16}}, "ground_state": {"method": "r²SCAN+U", "program": "our DFT code", "energy_above_hull_meV_per_atom": 129, "magnetic_order": "ferromagnetic"}, "notes_on_the_results": {"notes": ["Within 1.5 eV of the Fermi level the density of states, per eV and atom and averaged over about 0.1 eV, is highest (1.25) at −1.45 eV. It stays above half of that from −2.93 to −1.18 eV, which reaches beyond those 1.5 eV. Within 1.5 eV of the Fermi level it is lowest (0.11) at −0.05 eV.", "The remaining notes are on the crystal's structure and ground state.", "Another structure of this formula, one from the Materials Project in space group P-1, lies 34 meV per atom below the crystal.", "The electrons with a U may settle in several states, and this is the lowest that a search found in this cell.", "The crystal comes out as a metal with its U, which suits insulators: a U favours moments, and an order of charges or orbitals that would open a gap can be missed."]}, "run_times": {"this_property": ["Our DFT code, r²SCAN+U single point with density of states (20 atoms, 245 k-points, 1,521-point k-mesh for the density of states, spin-polarised): 83 s on 16 vCPUs (AMD EPYC)."]}}